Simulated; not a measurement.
{"formula": "Au3ScO6", "space_group": "P-1", "property": "point defect", "of": {"defect": "Zr on Sc's site"}, "method": {"name": "DD-RSH-CAM supercell at one k-point, with the atoms held where r²SCAN left them after a search in PBEsol, and corrected for its size", "program": "VASP 6.6.1, with our DFT code for the band gap and the permittivities, and pydefect 0.10.1 for the correction", "known_error": "Seventeen donors' levels were 0.19 eV from measured ones on average, but the six deeper than 0.1 eV were 0.4 off and the worst 1.7."}, "notes": ["Charges from +1 to −1 were calculated, in a supercell of 60 atoms whose images lie 9.6 Å apart. There, at one mean-value k-point, away from Γ, VASP relaxed ten defect structures with PBEsol, and then, with r²SCAN, the best at each charge that the defect held. A relaxation stops, often at its first step in the second functional, once it is predicted to gain under 4 meV more in the first or 8 meV in the second, and that gain is counted. One that runs out of steps may have up to 50 meV left. The size correction (after Kumagai and Oba) uses a static permittivity of 9.4 to 12.9 by axis.", "Only the nearest neighbours are listed, so longer bonds may be left out.", "The remaining notes are on the crystal's structure and ground state.", "In our tests on compounds of Rh, Ir, Pd, Pt or Au with oxygen or a halogen, the gap in r²SCAN was typically 30 to 50% narrower than HSE06's, which may itself be too wide."], "caution": "Some of these results are doubtful; see the notes after them.", "structure": {"cell": {"a": 4.367, "b": 5.727, "c": 5.832, "alpha": 67.9, "beta": 87.1, "gamma": 90.82}, "sites": [["Au", "1a", 0, 0, 0], ["Au", "1e", 0.5, 0.5, 0], ["Au", "1f", 0.5, 0, 0.5], ["Sc", "1g", 0, 0.5, 0.5], ["O", "2i", 0.1793, 0.1435, 0.6517], ["O", "2i", 0.2393, 0.6884, 0.154], ["O", "2i", 0.3172, 0.6549, 0.6745]], "relaxed_in": "r²SCAN", "starting_structure": "a guess, made by putting other elements into another crystal's structure, and relaxing or resizing it with learned potentials"}, "values": {"host_band_gap_eV": 3.36, "stable_charges": [1, 0], "further_charges_may_be_stable": true, "transition_levels": [{"charges": "+1/0", "above_valence_band_eV": 2.43, "below_conduction_band_eV": 0.93}]}, "ground_state": {"method": "r²SCAN", "program": "our DFT code", "energy_above_hull_meV_per_atom": 0, "magnetic_order": "none"}, "notes_on_the_results": {"notes": ["VASP then ran DD-RSH-CAM on two of the defect's structures and on the perfect cell, with the atoms held. Those are the states that were stable in r²SCAN or might become so, with any other spin that lay lowest in PBEsol but that neither of the two could hold, and the hybrid hasn't tested any other charge. The valence-band top is the perfect cell's highest level, moved by r²SCAN's step from its k-point to the true top, and the gap of 3.4 eV is DD-RSH-CAM's by our DFT code. These values leave out spin–orbit coupling, which narrows the ground state's gap by 0.02 eV. DD-RSH-CAM's share of exact exchange falls from 100% at short range to 15% at long range, which is the inverse of the crystal's electronic permittivity, and is half way between at 0.3 Å. Where a band edge is made of d levels whose shell isn't full, DD-RSH-CAM's gap can be far too wide: by 1 to 3 eV in the monoxides from MnO to NiO (Liu et al., 2020, J. Phys.: Condens. Matter 32, 015502). In our tests it is 0.7 eV too wide in TiO₂, whose shell is empty, and in LiCoO₂, whose cobalt has no moment, it is 6.5 eV where HSE06 gives 4.2.", "As the Fermi level rises through the gap, the defect's charge goes from +1 to 0. (+1/0) lies 2.43 eV above the valence-band top and 0.93 eV below the conduction-band bottom. No negative state was found to be stable in the gap (but no starting structure put a second electron into the first one's distortion).", "Counting from the valence-band top, the study from r²SCAN's energies, in HSE06's gap of 2.5 eV, has (+1/0) at 1.90 eV. That puts (+1/0) 0.64 eV below HSE06's conduction-band bottom. That study's energy at a charge of 0 isn't plain r²SCAN's, whose self-interaction tends to spread a carrier. The trapped electron's energy is taken from its orbital, as calculated in the same structure without that carrier. Not all of that study's levels are settled.", "At a charge of +1, it has 6 O at 2.08 to 2.12 Å, where Sc had 6 O at 2.08 to 2.13 Å. At a charge of 0, with one unpaired electron and 49% of the atoms' spin on one Au, it has 6 O at 2.02 to 2.15 Å, where Sc had 6 O at 2.08 to 2.13 Å.", "With self-interaction taken out, the study in r²SCAN traps an electron 0.64 eV from the conduction-band bottom, at a charge of 0. Methods can differ by half an eV or more on such a carrier, even on one structure.", "Where Zr has a partly filled d or f shell, its levels are less sure, since its structures and spins come from semilocal functionals, and a hybrid too can misplace such a shell. At a charge of −1 the extra electrons spread widely from each of the search's usual starting structures that settled in PBEsol, whose conduction band lies too low. So four distorted starting structures were relaxed again at a k-point where that band lies 0.17 eV higher. None gave a settled structure with those electrons localised in the gap. A DX centre isn't ruled out."]}, "run_times": {"this_property": ["Our DFT code, r²SCAN DFPT permittivity and Born charges with their ground state (10 atoms, 180 k-points, further k-points of its own for the field's response): 34 s on 16 vCPUs (AMD EPYC).", "Our DFT code, RPA@r²SCAN dielectric matrix at one q-point with its ground state (10 atoms, 4 k-points, 1,211 empty bands, 150 eV screening cutoff): 16 s on 16 vCPUs (AMD EPYC).", "Our DFT code, DD-RSH-CAM single point (10 atoms, 120 k-points): 82 s on 16 vCPUs (AMD EPYC).", "Our DFT code, DD-RSH-CAM's screened stand-in single point with band energies (10 atoms, 120 k-points, bands at 4 k-points): 3.3 min on 16 vCPUs (AMD EPYC).", "Our DFT code, r²SCAN single point (10 atoms, 72 k-points): 9 s on 4 vCPUs (AMD EPYC).", "Our DFT code, HSE06 single point with band energies (10 atoms, 120 k-points, bands at 4 k-points): 76 s on 16 vCPUs (AMD EPYC).", "Our DFT code, r²SCAN single point with band energies (10 atoms, 140 k-points, bands at 4 k-points): 14 s on 4 vCPUs (AMD EPYC).", "Our DFT code, r²SCAN DFPT Γ-point phonons, permittivity and Born charges with their ground state (10 atoms, 180 k-points, further k-points of its own for the field's response): 63 s on 16 vCPUs (AMD EPYC).", "pydefect, finite-size charge corrections, 15 runs: 2 to 3 s each on 4 vCPUs, summing to 31 s.", "Its runs, timed or not, include those on the perfect crystal, and the semilocal search for the defect's structures."]}}